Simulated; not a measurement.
{"formula": "BaMnFeF7", "space_group": "C2/c", "property": "band gap and magnetic moments under pressure", "method": {"name": "r²SCAN+U (U = 1.7 eV on Mn and 2.5 eV on Fe), from cells of slightly less and more volume with the shape and atoms relaxed, at 0 K", "program": "dft", "known_error": "In our tests of r²SCAN on nine mostly stiff crystals without moments, the gap's dE/d ln V was on average 1.0 eV from the measured one and its dE/dP 7 meV per GPa, though a soft crystal's error per GPa can be many times that, and those tests say nothing of a magnet's slopes."}, "notes": ["The remaining notes are on the crystal's structure and ground state.", "In our tests on five chlorides and bromides, the gap in r²SCAN with a U was up to 1.5 eV too narrow. We have tested no fluoride, whose gap may be several eV too narrow.", "r²SCAN+U can choose the wrong magnetic order, or give one to a crystal that really has none."], "values": {"gap_slope_with_pressure_meV_per_GPa": -55.1, "gap_slope_with_log_volume_eV": 3.73, "least_direct_gap_slope_with_log_volume_eV": 3.7, "log_moment_slope_with_log_volume": 0.04, "hydrostatic_bulk_modulus_GPa": 67.7}, "structure": {"cell": {"a": 13.796, "b": 5.317, "c": 14.74, "beta": 90.86}, "sites": [["Ba", "8f", 0.1905, 0.4537, 0.121], ["Mn", "4a", 0, 0, 0], ["Mn", "4e", 0, 0.9577, 0.25], ["Fe", "8f", 0.1184, 0.5001, 0.3742], ["F", "8f", 0.008, 0.3785, 0.6607], ["F", "8f", 0.0539, 0.0952, 0.1279], ["F", "8f", 0.0803, 0.3288, 0.4837], ["F", "8f", 0.1201, 0.2123, 0.2957], ["F", "8f", 0.1286, 0.1956, 0.9533], ["F", "8f", 0.1682, 0.2887, 0.7767], ["F", "8f", 0.25, 0.0612, 0.5869]], "relaxed_in": "r²SCAN+U (U = 1.7 eV on Mn and 2.5 eV on Fe)", "starting_structure": "a measured one from the Crystallography Open Database"}, "ground_state": {"method": "r²SCAN+U", "program": "dft", "energy_above_hull_meV_per_atom": 0, "band_gap_eV": 1.72, "magnetic_order": "ferrimagnetic"}, "notes_on_the_results": {"notes": ["With 2% less and more volume (steps of 0.02 in ln V), and the shape and atoms relaxed, in the same magnetic order, the pressure changes by +1.44 and −1.27 GPa, which is a bulk modulus of 67.7 GPa. Each 1% of volume changes a by 0.46%, b by 0.24% and c by 0.30%, and the angles too.", "The r²SCAN+U gap changes by −75 meV when squeezed and by +74 meV when stretched, so dE/d ln V is 3.73 eV and dE/dP is −55.1 meV per GPa.", "The least direct gap changes by −75 meV when squeezed and by +73 meV when stretched, so its dE/d ln V is 3.70 eV and its dE/dP is −54.7 meV per GPa.", "The integral of the spin density's size, which is 0.98 μB per atom, changes by −0.09% when squeezed and by +0.08% when stretched, so d ln m/d ln V is 0.04."]}, "run_times": {"this_property": ["r²SCAN+U relaxation in a fixed cell, 9 runs (40 atoms, 80 k-points, spin-polarised): from 63 s (3 steps) to 2.3 min (5 steps) on 16 vCPUs (AMD EPYC), summing to 16 min.", "r²SCAN+U single point with band energies, 3 runs (40 atoms, 80 k-points, bands at 36 k-points, spin-polarised): 54 to 72 s each on 16 vCPUs (AMD EPYC), summing to 3.2 min.", "Together these used 5.0 vCPU-hours."]}}